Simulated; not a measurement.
{"formula": "ZrCuSi2", "space_group": "P4/nmm", "property": "relaxed structure and formation energy", "method": {"name": "r²SCAN", "program": "dft", "known_error": "On alloys and other crystals with few anions or none in our tests, it missed measured formation enthalpies by 0.05 eV per atom and volumes by 1.5% on average."}, "notes": ["A learned potential took the relaxation's first steps, and DFT finished it. No distortion of lower symmetry was looked for, except any that an order of spins or orbitals brings, so the crystal may be unstable against one.", "The hull is built from a list of measured and predicted phases of these elements, in the same method. Most of those were relaxed by a learned potential and then loosely by DFT, which in a few left the potential's cell as it was.", "In our tests the cohesive energies of 22 transition metals missed by 0.4 eV per atom on average, and a compound carries its elements' errors in proportion.", "The states at the Fermi level are averaged over about 0.1 eV.", "A label such as Si1 counts that element's sites, in the structure's order.", "The formation energy is relative to ω-Zr (lower in r²SCAN than its usual form), fcc Cu and diamond Si.", "Our list of phases has no other structure of this formula, so none was compared."], "structure": {"origin_choice": 2, "cell": {"a": 3.686, "c": 9.11}, "sites": [["Zr", "2c", 0.25, 0.25, 0.2652], ["Cu", "2a", 0.75, 0.25, 0], ["Si", "2b", 0.75, 0.25, 0.5], ["Si", "2c", 0.25, 0.25, 0.8342]], "relaxed_in": "r²SCAN", "before_relaxation": {"source": "a calculated one from the Materials Project", "space_group": "P4/nmm", "origin_choice": 2, "cell": {"a": 3.702, "c": 9.145}, "sites": [["Zr", "2c", 0.25, 0.25, 0.2659], ["Cu", "2a", 0.75, 0.25, 0], ["Si", "2b", 0.75, 0.25, 0.5], ["Si", "2c", 0.25, 0.25, 0.8296]]}}, "values": {"formation_energy_eV_per_atom": -0.537, "energy_above_hull_meV_per_atom": 23, "cohesive_energy_eV_per_atom": 5.27, "band_gap_eV": 0.0, "states_at_fermi_level_per_eV_per_atom": 0.36, "unenhanced_sommerfeld_coefficient_mJ_per_K2_per_mol_of_atoms": 0.85, "density_g_per_cm3": 5.66, "volume_Å3_per_atom": 15.47, "magnetic_order": "none", "dimensions_of_bonding": 3, "is_polar": false, "nearest_neighbours_Å": {"Cu–Si": 2.38, "Si–Si": 2.61, "Zr–Si": 2.76}, "neighbours": {"Zr": "8 Si (4 at 2.76 and 4 at 2.82 Å) and 4 Cu at 3.04 Å", "Cu": "4 Si at 2.38 Å, 4 Cu at 2.61 Å and 4 Zr at 3.04 Å [cuboctahedron]", "Si1": "4 Si at 2.61 Å and 4 Zr at 2.82 Å", "Si2": "4 Cu at 2.38 Å and 4 Zr at 2.76 Å"}, "shortest_distances_of_other_pairs_Å": {"Zr–Zr": 3.69}, "lowest_mixture_of_other_formulas": [{"formula": "Zr3Cu4Si6", "space_group": "I4/mmm", "share_of_atoms": 0.812, "formation_energy_eV_per_atom": -0.538, "structure_is_from": "the Materials Project"}, {"formula": "ZrSi2", "space_group": "Cmcm", "share_of_atoms": 0.188, "formation_energy_eV_per_atom": -0.658, "structure_is_from": "the Materials Project"}], "energy_above_that_mixture_meV_per_atom": 23}, "notes_on_the_results": {"notes": ["The relaxed crystal is itself among the listed phases, one from the Materials Project, and the Materials Project or the COD lists a sample in its space group.", "No lower state came from starting with parallel spins."]}, "run_times": {"relaxation_and_ground_state": ["r²SCAN single point, 5 runs (8 atoms): from 9 s (256 k-points, light settings) to 39 s (256 k-points, spin-polarised, light settings) on 4 vCPUs (Intel Xeon), summing to 94 s.", "r²SCAN relaxation (8 atoms, 294 k-points, 5 steps): 17 s on 4 vCPUs (AMD EPYC 9R45).", "r²SCAN single point with band energies (8 atoms, 384 k-points, bands at 178 k-points): 12 s on 4 vCPUs (Intel Xeon 6975P-C).", "Together these used 8.2 vCPU-minutes."]}}